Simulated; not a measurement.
{"formula": "TaFeB", "space_group": "P-62m", "property": "relaxed structure and formation energy", "method": {"name": "r²SCAN", "program": "dft", "known_error": "On magnetic metals in our tests, it missed measured formation enthalpies by 0.08 eV per atom and volumes by 2% on average."}, "notes": ["A learned potential took the relaxation's first steps, and DFT finished it. No distortion of lower symmetry was looked for, except any that an order of spins or orbitals brings, so the crystal may be unstable against one.", "The values with spin–orbit coupling rest on a further run, with no atom moved and the spins started along c. All the others leave it out.", "The hull is built from a list of measured and predicted phases of these elements, in the same method. Most of those were relaxed by a learned potential and then loosely by DFT, which in a few left the potential's cell as it was.", "In our tests the cohesive energies of 22 transition metals missed by 0.4 eV per atom on average, and a compound carries its elements' errors in proportion.", "The states at the Fermi level are averaged over about 0.1 eV.", "A label such as B1 counts that element's sites, in the structure's order.", "The formation energy is relative to bcc Ta, ferromagnetic bcc Fe and α-rhombohedral B.", "r²SCAN puts the magnetic metals Cr, Fe and Co too low in energy beside many of their compounds, so one that has been made can seem unstable, most of all where that element is among its competing phases. In our tests, the formation energies of CoSb, Co₂P, Zr₂Co, HfCo₂, FeGe, FeSi and Cr₃Si lay about 0.1 to 0.2 eV per atom above measured ones, but those of Pt's alloys with Cr or Fe (CrPt₃, FePt, FePt₃ and Fe₃Pt) lay about as far below.", "r²SCAN can give a metal moments that are too large, or that the real one lacks, and can choose the wrong order."], "caution": "Some of these results are doubtful; see the notes after them.", "structure": {"cell": {"a": 6.01, "c": 3.157}, "sites": [["Ta", "3f", 0.4093, 0, 0], ["Fe", "3g", 0.7569, 0, 0.5], ["B", "1a", 0, 0, 0], ["B", "2d", "1/3", "2/3", 0.5]], "relaxed_in": "r²SCAN", "before_relaxation": {"source": "a calculated one from the Materials Project", "space_group": "P-62m", "cell": {"a": 5.979, "c": 3.153}, "sites": [["Ta", "3f", 0.4096, 0, 0], ["Fe", "3g", 0.7584, 0, 0.5], ["B", "1a", 0, 0, 0], ["B", "2d", "1/3", "2/3", 0.5]]}}, "values": {"formation_energy_eV_per_atom": -0.565, "energy_above_hull_meV_per_atom": 32, "cohesive_energy_eV_per_atom": 6.84, "band_gap_eV": 0.0, "states_at_fermi_level_per_eV_per_atom": 0.39, "unenhanced_sommerfeld_coefficient_mJ_per_K2_per_mol_of_atoms": 0.92, "density_g_per_cm3": 12.49, "volume_Å3_per_atom": 10.97, "magnetic_order": "ferrimagnetic", "kind_of_order_is_decided_in_this_method": true, "net_moment_μB_per_formula_unit": 0.33, "formation_energy_with_spin_orbit_eV_per_atom": -0.567, "band_gap_with_spin_orbit_eV": 0.0, "states_at_fermi_level_with_spin_orbit_per_eV_per_atom": 0.39, "dimensions_of_bonding": 3, "is_polar": false, "nearest_neighbours_Å": {"Fe–B": 2.15, "Ta–B": 2.41}, "neighbours": {"Ta": "5 B (4 at 2.41 and 1 at 2.46 Å), 6 Fe (2 at 2.62 and 4 at 2.66 Å) and 6 Ta (4 at 3.15 and 2 at 3.16 Å)", "Fe": "4 B (2 at 2.15 and 2 at 2.32 Å), 2 Fe at 2.53 Å and 6 Ta (2 at 2.62 and 4 at 2.66 Å) [FeB₄ tetrahedron, angles 94 to 117°]", "B1": "6 Fe at 2.15 Å and 3 Ta at 2.46 Å [BFe₆Ta₃ tricapped trigonal prism]", "B2": "3 Fe at 2.32 Å and 6 Ta at 2.41 Å"}, "lowest_mixture_of_other_formulas": [{"formula": "Ta2FeB2", "space_group": "P4/mbm", "share_of_atoms": 0.833, "formation_energy_eV_per_atom": -0.717}, {"formula": "Fe", "share_of_atoms": 0.167}], "energy_above_that_mixture_meV_per_atom": 32}, "notes_on_the_results": {"notes": ["Learned potentials relaxed some other structures of this formula and put them higher, and DFT didn't calculate them, so one may still be lower. The nearest is in space group Cmcm, and is estimated to lie about 35 meV per atom higher.", "The relaxed crystal is itself among the listed phases, one from the Materials Project, and the Materials Project or the COD lists a sample in its space group.", "A non-collinear magnetic order, of which none was calculated, is likely to be lower.", "In its magnetic order, a distortion shifts atoms by up to 0.01 Å, which is averaged out in the structure that is given."]}, "run_times": {"relaxation_and_ground_state": ["r²SCAN single point, 12 runs (9 atoms): from 5 s (637 k-points, light settings) to 2.2 min (1,296 k-points, spin-polarised) on 4 vCPUs, summing to 8.8 min.", "r²SCAN single point, 16 runs (spin-polarised): from 14 s (9 atoms, 637 k-points, light settings) to 5.6 min (18 atoms, 384 k-points, light settings) on 16 vCPUs, summing to 20 min.", "r²SCAN relaxation, 7 runs (spin-polarised): from 25 s (9 atoms, 588 k-points, 4 steps) to 5.2 min (18 atoms, 210 k-points, 6 steps) on 16 vCPUs, summing to 16 min.", "r²SCAN single point with band energies (9 atoms, 1,600 k-points, bands at 370 k-points, spin-polarised): 2.2 min on 16 vCPUs (Intel Xeon).", "r²SCAN single point with density of states (9 atoms, 225 k-points, 1,800-point k-mesh for the density of states, spin-polarised): 38 s on 16 vCPUs (Intel Xeon).", "r²SCAN+SOC single point with density of states (9 atoms, 225 k-points, 1,800-point k-mesh for the density of states): 2.4 min on 16 vCPUs (AMD EPYC).", "Together these used 12 vCPU-hours."]}}